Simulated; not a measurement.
{"formula": "Cs3ScPo3", "space_group": "C2/m", "property": "electric field gradients and quadrupole couplings", "method": {"name": "r²SCAN+rVV10", "program": "dft", "known_error": "In our tests on 74 crystals, 83 quadrupole couplings of various elements lay typically 10% from the measured ones, and within 25% four times in five, though small ones can be far off."}, "notes": ["The gradients are for atoms at rest. Vzz is the tensor's principal value of largest size. A coupling is the size of eQVzz/h, for the isotope's tabulated quadrupole moment Q (Stone, IAEA, INDC(NDS)-0833, 2021). A site's number counts its element's sites in the structure's order.", "Spin–orbit coupling is left out, which can move the gradients at and beside Po. In our tests it moved some heavy elements' by next to nothing, and Bi's in Bi₂Se₃ by over half.", "We haven't compared a gradient at Po1 and Po2 with measurement, so the known error doesn't cover it.", "The remaining notes are on the crystal's structure and ground state.", "Nearly all the compounds of Po from which the hull is built are copies of like elements' compounds, so a missing competing phase is likelier than usual.", "Without spin–orbit coupling, the gap in r²SCAN+rVV10 of a compound of Pb, Bi or Po can be far wider than the real one, as it is in PbTe and Bi₂Te₃.", "With spin–orbit coupling a gap in r²SCAN+rVV10 is usually too narrow, so it needn't be nearer the real one than the gap without."], "caution": "Some of these results are doubtful; see the notes after them.", "values": {"sites": {"Cs1": {"Vzz_1e21_V_per_m2": -3.08, "asymmetry": 0.51, "isotope": "133Cs", "quadrupole_coupling_size_MHz": 0.256, "highest_NQR_line_MHz": 0.053}, "Cs2": {"Vzz_1e21_V_per_m2": 4.79, "asymmetry": 0.32, "isotope": "133Cs", "quadrupole_coupling_size_MHz": 0.397, "highest_NQR_line_MHz": 0.084}, "Cs3": {"Vzz_1e21_V_per_m2": -2.57, "asymmetry": 0.69, "isotope": "133Cs", "quadrupole_coupling_size_MHz": 0.213, "highest_NQR_line_MHz": 0.043}, "Sc": {"Vzz_1e21_V_per_m2": 2.38, "asymmetry": 0.01, "Vzz_axis": "at 89° to its shortest bond (to Po)", "isotope": "45Sc", "quadrupole_coupling_size_MHz": 12.7, "highest_NQR_line_MHz": 2.71}, "Po1": {"Vzz_1e21_V_per_m2": 3.84, "asymmetry": 0.85}, "Po2": {"Vzz_1e21_V_per_m2": 9.13, "asymmetry": 0.69}}}, "structure": {"cell": {"a": 10.311, "b": 14.992, "c": 9.547, "beta": 102.89}, "sites": [["Cs", "4g", 0, 0.1662, 0], ["Cs", "4h", 0, 0.2628, 0.5], ["Cs", "4i", 0.3899, 0, 0.1364], ["Sc", "4i", 0.1616, 0, 0.6492], ["Po", "4i", 0.1178, 0, 0.3384], ["Po", "8j", 0.2086, 0.3473, 0.2168]], "relaxed_in": "r²SCAN+rVV10", "starting_structure": "a guess, made by putting other elements into another crystal's structure, with its cell estimated from like compounds, by learned potentials and a fit to DFT's volumes"}, "ground_state": {"method": "r²SCAN+rVV10", "program": "dft", "energy_above_hull_meV_per_atom": 0, "magnetic_order": "none"}, "notes_on_the_results": {"notes": ["Where the asymmetry is near 1, Vzz's sign and axis say little."]}, "run_times": {"this_property": ["r²SCAN+rVV10 single point with electric field gradients (14 atoms, 63 k-points): 21 s on 16 vCPUs (Intel Xeon)."]}}